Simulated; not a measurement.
{"formula": "Mn(CO3)2", "space_group": "P2_1/c", "property": "lattice thermal conductivity", "of": {"temperature_K": 600}, "method": {"name": "the phonons' Boltzmann equation with three-phonon, four-phonon and isotope scattering but none by spins, and wave-like tunnelling between branches, on forces from r²SCAN+U", "program": "The DFT code, phono3py 4.13 and FourPhonon 1.3, with our own scripts for the force constants", "known_error": "In our test of r²SCAN near 300 K on 44 crystals that are bonded in three dimensions, it lay typically 13% above single crystals' measured values and 50% above polycrystals', and one in ten was off by a factor of 2. None of those was a metal or a magnet, or held hydrogen."}, "notes": ["The crystal is taken as perfectly ordered, and any mixing of its elements on one kind of site, as in a solid solution, would usually lower the conductivity, and greatly if their masses differ widely.", "The conductivity is a mean over directions, for the perfect lattice as it is at 0 K, whether or not that survives to this temperature.", "The force constants were fitted to the forces in 78 randomly displaced supercells, with Born charges found by perturbation theory with PBEsol+U, on the crystal as relaxed in that, with a U of 3.9 eV on Mn.", "The forces are those of the ferromagnetic state that was calculated, at 0 K. Heat that the spins carry is left out, and so is their scattering of phonons. That scattering would lower the lattice's part, above all where the spins are disordered. In our test at 300 K, MnF₂, MnO and MnTe, and NiO and Fe₂O₃ with a U, came out at 0.7 to 1.4 times their measured conductivities, but Cr₂O₃ at 3.4 times.", "The strongest bonds set the cubic forces' share, which says little of a loosely held atom.", "The carriers' medians are weighted by the heat that each mode carries, and that of the free path needn't be the product of the other two. These medians follow whichever modes still carry the heat, so more scattering can raise them.", "The carriers' speed along a direction is only its part that way, and the figures that name no direction are of the mean.", "Branches are counted from the lowest at each wavevector.", "The phonons' mesh has 405 wavevectors, and a listed mode's share of the heat is that of all its equivalent wavevectors together. The modes nearest Γ also stand for the longer waves that the mesh misses, so their shares, and those of the lowest frequencies, depend on the mesh. The four-phonon rates are sampled at random, so the lifetime and share of a mode that is scattered mostly that way can be far off.", "Tunnelling between branches is in the conductivity, and is left out of the shares of the heat and of the medians.", "An element's sites are numbered in the order in which the structure lists them.", "The heat capacity and the diffusivity too are the vibrations' alone.", "Wavevectors q are in the reciprocal axes of the conventional cell.", "The remaining notes are on the crystal's structure and ground state.", "In our tests on oxides, the gap in r²SCAN with a U missed measured ones by 0.5 eV on average, and was about as often too wide as too narrow.", "r²SCAN+U can choose the wrong magnetic order, or give one to a crystal that really has none."], "structure": {"cell": {"a": 4.507, "b": 5.295, "c": 8.779, "beta": 120.33}, "sites": [["Mn", "2a", 0, 0, 0], ["C", "4e", 0.3509, 0.2444, 0.3473], ["O", "4e", 0.0764, 0.2696, 0.3541], ["O", "4e", 0.354, 0.7096, 0.5161], ["O", "4e", 0.3409, 0.1628, 0.208]], "relaxed_in": "r²SCAN+U (U = 1.7 eV on Mn)", "starting_structure": "a calculated one from the Open Quantum Materials Database"}, "values": {"conductivity_W_per_m_K": 4.0, "conductivity_by_axis_W_per_m_K": {"a": 5.8, "b": 1.8, "c": 4.3}, "principal_conductivities_W_per_m_K": [1.8, 4.3, 6.0], "isotopically_pure_conductivity_W_per_m_K": 4.0, "conductivity_in_100_nm_grains_W_per_m_K": 3.4, "conductivity_by_axis_within_one_100_nm_grain_W_per_m_K": {"a": 4.9, "b": 1.4, "c": 3.7}, "frequency_below_which_heat_is_carried_in_100_nm_grains_cm-1": {"50%": 97, "90%": 275}, "percent_of_heat_by_the_lowest_three_branches_in_100_nm_grains": 59, "lattice_thermal_diffusivity_mm2_per_s": 1.2, "isochoric_heat_capacity_MJ_per_m3_K": 3.32, "heat_carriers": {"median_free_path_nm": 9.8, "median_speed_km_per_s": 3.7, "median_lifetime_ps": 2.8, "percent_of_heat_capacity_that_carries_half_the_heat": 1.1}, "heat_carriers_along_the_best_direction": {"median_speed_km_per_s": 3.2, "median_lifetime_ps": 2.4, "percent_of_heat_capacity_that_carries_half_the_heat": 0.83}, "heat_carriers_along_the_worst_direction": {"median_speed_km_per_s": 2.1, "median_lifetime_ps": 3.8, "percent_of_heat_capacity_that_carries_half_the_heat": 0.36}, "frequency_below_which_heat_is_carried_cm-1": {"50%": 83, "90%": 249}, "percent_of_heat_by_frequency_cm-1": {"0 to 50": 21, "50 to 100": 37, "100 to 150": 18, "150 to 200": 9, "200 to 250": 5, "250 to 300": 3, "300 to 350": 1, "350 to 400": 1, "400 to 450": 3, "over 450": 3}, "percent_of_heat_by_branch": {"1": 19, "2": 24, "3": 22, "4": 5, "5": 6, "6": 5, "7 to 54": 19}, "modes_that_carry_the_most_heat": [{"branch": 3, "at": "q = (1/9, 0, 0)", "equivalent_wavevectors": 2, "frequency_cm-1": 75, "speed_km_per_s": 7.5, "lifetime_ps": 8.6, "percent_of_heat": 3.1}, {"branch": 2, "at": "q = (0, 1/9, 1/5)", "equivalent_wavevectors": 4, "frequency_cm-1": 48, "speed_km_per_s": 4.4, "lifetime_ps": 13, "percent_of_heat": 2.6}, {"branch": 2, "at": "q = (0, 0, 1/5)", "equivalent_wavevectors": 2, "frequency_cm-1": 43, "speed_km_per_s": 4.8, "lifetime_ps": 18, "percent_of_heat": 2.6}, {"branch": 3, "at": "q = (1/9, 1/9, −1/5)", "equivalent_wavevectors": 4, "frequency_cm-1": 74, "speed_km_per_s": 6.7, "lifetime_ps": 5.6, "percent_of_heat": 2.6}, {"branch": 3, "at": "q = (1/9, 1/9, 0)", "equivalent_wavevectors": 4, "frequency_cm-1": 81, "speed_km_per_s": 7.0, "lifetime_ps": 5.1, "percent_of_heat": 2.6}, {"branch": 3, "at": "q = (1/9, 0, −1/5)", "equivalent_wavevectors": 2, "frequency_cm-1": 68, "speed_km_per_s": 7.2, "lifetime_ps": 7.6, "percent_of_heat": 2.5}, {"branch": 2, "at": "q = (1/9, 0, 0)", "equivalent_wavevectors": 2, "frequency_cm-1": 40, "speed_km_per_s": 4.5, "lifetime_ps": 14, "percent_of_heat": 1.8}, {"branch": 2, "at": "q = (0, 1/9, 0)", "equivalent_wavevectors": 2, "frequency_cm-1": 26, "speed_km_per_s": 3.7, "lifetime_ps": 24, "percent_of_heat": 1.7}], "heat_capacity_weighted_anharmonic_linewidth_percent_of_frequency": 3.2, "cubic_forces_at_classical_thermal_displacements_percent_of_harmonic": 18, "four_phonon_percent_of_heat_carrying_phonons_scattering": 35, "tunnelling_percent_of_conductivity": 14}, "ground_state": {"method": "r²SCAN+U", "program": "dft", "energy_above_hull_meV_per_atom": 50, "magnetic_order": "ferromagnetic"}, "notes_on_the_results": {"notes": ["The direction of the lowest principal value lies along b.", "The conductivity would be 61% higher without four-phonon scattering, and 1% lower in the relaxation-time approximation.", "Our own correction for the longest sound waves, which phono3py's mesh samples poorly, gives 12% of the conductivity.", "The grains' walls are taken to scatter every phonon. The conductivity in grains includes 0.56 W/(m K) of tunnelling, which was calculated again with the walls' scattering added to the modes' widths. The values by axis within one grain include tunnelling.", "Tunnelling isn't calculated again for the mean values without four-phonon scattering and with one isotope of each element, but is held at 0.55 W/(m K).", "By the fitted force constants, the lowest optical mode at Γ is 88 cm⁻¹, with 84% of its kinetic energy on O (47% on O3 and 30% on O1) and 16% on C; and the lowest mode of the waves that double the cell, at q = (0, 1/2, 1/2), is 68 cm⁻¹, with 54% of its kinetic energy on O (20% on O2 and 19% on O1) and 37% on Mn. A mode can be low because its atoms are heavy, so these shares needn't show which atom is held most loosely.", "A separate calculation of its harmonic spectrum, by frozen waves, found no imaginary mode at its own wavevectors."]}, "run_times": {"this_property": ["Drawing of randomly displaced supercells: 2 s on 4 vCPUs (Intel Xeon).", "r²SCAN+U single point, 82 runs (spin-polarised): from 9 s (54 atoms, 12 k-points) to 2.5 min (90 atoms, 3×3×3 k-mesh) on 16 vCPUs, summing to 44 min.", "PBEsol+U single point (18 atoms, 60 k-points, spin-polarised): 17 s on 4 vCPUs (Intel Xeon).", "PBEsol+U single point (18 atoms, 192 k-points, spin-polarised): 14 s on 16 vCPUs (Intel Xeon).", "PBEsol+U relaxation (18 atoms, 60 k-points, spin-polarised, 7 steps): 14 s on 16 vCPUs (Intel Xeon).", "PBEsol+U single point with band energies, 3 runs (18 atoms, 192 k-points, spin-polarised): from 13 s (bands at 32 k-points) to 19 s (bands at 121 k-points) on 16 vCPUs (Intel Xeon), summing to 49 s.", "PBEsol+U DFPT permittivity and Born charges with their ground state (18 atoms, 120 k-points, further k-points of its own for the field's response, spin-polarised): 58 s on 16 vCPUs (Intel Xeon).", "phono3py and FourPhonon, phonon Boltzmann transport with three-phonon scattering and randomly sampled four-phonon processes, after a fit of force constants to given forces (18 atoms, 405 three-phonon q-points): 6.3 min on 16 vCPUs (AMD EPYC).", "Together these used 14 vCPU-hours."]}}